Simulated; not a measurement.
{"formula": "C5H6BiCl4N", "space_group": "Cc", "property": "spin–orbit splittings at the band edges", "method": {"name": "r²SCAN with spin–orbit coupling", "program": "dft", "known_error": "In our tests on 11 semiconductors with no atom heavier than tellurium, r²SCAN's split-off energies were typically 5% under the measured ones (in Carrier and Wei, arXiv:cond-mat/0403409), while its gaps are usually too narrow, and its spin splittings have had only one test against measurement (Sakano et al., arXiv:1205.3005)."}, "notes": ["The bands, and so the gap, were made self-consistent with spin–orbit coupling, with no atom moved.", "Coordinates of k are in the reciprocal axes of the conventional cell.", "The remaining notes are on the crystal's structure and ground state.", "Without spin–orbit coupling, the gap in r²SCAN+rVV10 of a compound of Pb, Bi or Po can be far wider than the real one, as it is in PbTe and Bi₂Te₃.", "With spin–orbit coupling a gap in r²SCAN+rVV10 is usually too narrow, so it needn't be nearer the real one than the gap without."], "structure": {"cell": {"a": 12.551, "b": 13.018, "c": 7.13, "beta": 118.15}, "sites": [["N", "4a", 0.0232, 0.1662, 0.001], ["H", "4a", 0.062, 0.2362, 0.0077], ["H", "4a", 0.0898, 0.0829, 0.5381], ["H", "4a", 0.1803, 0.0917, 0.0552], ["H", "4a", 0.2606, 0.4292, 0.4264], ["H", "4a", 0.3658, 0.2614, 0.4535], ["H", "4a", 0.3745, 0.4076, 0.9662], ["Bi", "4a", 0.4702, 0.0855, 0.9918], ["C", "4a", 0.037, 0.014, 0.5176], ["C", "4a", 0.0887, 0.0808, 0.028], ["C", "4a", 0.353, 0.4283, 0.454], ["C", "4a", 0.4085, 0.3352, 0.4675], ["C", "4a", 0.4174, 0.4814, 0.9776], ["Cl", "4a", 0.1032, 0.4098, 0.9302], ["Cl", "4a", 0.1093, 0.2832, 0.4515], ["Cl", "4a", 0.3275, 0.0729, 0.56], ["Cl", "4a", 0.3263, 0.2183, 0.0091]], "relaxed_in": "r²SCAN+rVV10", "starting_structure": "a measured one from the Crystallography Open Database"}, "values": {"r²SCAN_gap_without_the_coupling_eV": 3.26, "r²SCAN_gap_with_the_coupling_eV": 3.0, "valence_top_at": "zone-boundary point k = (0, 1, 0)", "conduction_bottom_at": "near k = (0, 0.87, 0)", "valence_spin_splitting_meV": 0, "valence_spin_splitting_coefficient_α_eV_Å": "under 0.05", "conduction_spin_splitting_meV": 24, "conduction_spin_splitting_coefficient_α_eV_Å": 0.21}, "ground_state": {"method": "r²SCAN+rVV10", "program": "dft", "energy_above_hull_meV_per_atom": 129, "magnetic_order": "none"}, "notes_on_the_results": {"notes": ["Without the coupling, neither edge is a threefold level that lies clear of the other bands, so no split-off energy is given.", "Spins at the valence edge: the band's two branches lie within 1 meV of each other. Near the zone-boundary point k = (0, 1, 0) they have no splitting that is linear in k, or one with a coefficient under 0.05 eV Å.", "Spins at the conduction edge: the band's two branches lie 24 meV apart. The edge lies 0.060 Å⁻¹ from the zone-boundary point k = (0, 1, 0), where time reversal makes them meet, and 6.2 meV lower than the band there. Near that point they part by 2αk, with a linear coefficient α of 0.21 eV Å along [0 1 0], 0.07 along [1 0 −3], and next to nothing at right angles to both. The spins keep mostly to one axis, along [1 0 −2]. Their component along it makes up 91% of their squared length, with each direction of k weighted by its splitting squared."]}, "run_times": {"this_property": ["r²SCAN single point (34 atoms, 18 k-points): 30 s on 4 vCPUs (Intel Xeon).", "r²SCAN single point (34 atoms, 72 k-points): 9 s on 16 vCPUs (AMD EPYC).", "r²SCAN single point with band energies, 2 runs (34 atoms, 18 k-points): 10 s (bands at 18 k-points) and 24 s (bands at 68 k-points) on 16 vCPUs (AMD EPYC).", "r²SCAN+SOC single point with band energies (34 atoms, 18 k-points, with a search for the band edges): 8.8 min on 16 vCPUs (AMD EPYC).", "Together these used 2.6 vCPU-hours."]}}